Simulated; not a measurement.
{"formula": "Ba2CuAs3", "space_group": "Fmmm", "property": "plasma frequency and Fermi velocity", "method": {"name": "r²SCAN+rVV10", "program": "The DFT code and BoltzTraP2 26.3.1", "known_error": "In our tests on 28 metals, its plasma frequencies missed the measured ones by 13% in the median and were mostly too high, most of all in the magnets Fe and FeSn, at 1.7 and 2.6 times the measured."}, "notes": ["BoltzTraP2 interpolated the bands from 724 irreducible k-points. The sums over the Fermi surface are at 300 K, without spin–orbit coupling. The plasma frequency is Drude's, unscreened. All electrons are taken to have one mean free path λ, which isn't calculated. Correlations that make electrons heavier are left out."], "structure": {"cell": {"a": 9.242, "b": 9.448, "c": 14.781}, "sites": [["Ba", "8f", 0.25, 0.25, 0.25], ["Ba", "8g", 0.2248, 0, 0], ["Cu", "8i", 0, 0, 0.3312], ["As", "8i", 0, 0, 0.1744], ["As", "16m", 0, 0.2099, 0.4161]], "relaxed_in": "r²SCAN+rVV10", "starting_structure": "a calculated one from the Alexandria database"}, "values": {"plasma_frequency_eV": 2.32, "rms_fermi_velocity_1e5_m_per_s": 4.36, "resistivity_times_mean_free_path_1e-16_ohm_m2": 42.7, "lowest_plasma_frequency_eV": 1.3, "highest_plasma_frequency_eV": 2.79, "resistivity_times_mean_free_path_along_best_axis_1e-16_ohm_m2": 30.5, "resistivity_times_mean_free_path_along_worst_axis_1e-16_ohm_m2": 100.0}, "ground_state": {"method": "r²SCAN+rVV10", "program": "dft", "energy_above_hull_meV_per_atom": 57, "magnetic_order": "none"}, "notes_on_the_results": {"notes": ["The plasma frequency is 2.79 eV along c, 2.58 along b and 1.30 along a, with a root mean square of 2.32. On their own k-mesh, these sums have 0.29 states per eV and atom at the Fermi level.", "The resistivity times λ is 30.5 × 10⁻¹⁶ Ω m² along c, 36.4 along b and 100 along a, with a harmonic mean of 42.7."]}, "run_times": {"this_property": ["r²SCAN+rVV10 single point with band energies, 7 runs (12 atoms, 147 k-points): from 13 s (bands at 48 k-points) to 44 s (bands at 724 k-points) on 16 vCPUs (AMD EPYC), summing to 3.7 min.", "BoltzTraP2, band interpolation and Boltzmann transport, 4 runs (12 atoms, 4 bands): from 3 s (48 irreducible k-points) to 4 s (724 irreducible k-points) on 4 vCPUs (AMD EPYC), summing to 14 s.", "Together these used 60 vCPU-minutes."]}}